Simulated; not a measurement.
{"formula": "YCo2GeP", "space_group": "I4mm", "property": "relaxed structure and formation energy", "method": {"name": "r²SCAN", "program": "dft", "known_error": "On magnetic metals in our tests, it missed measured formation enthalpies by 0.08 eV per atom and volumes by 2% on average. Its competing phases and elements may have used one too. Put on one zero, their energies agreed within 0.13 meV per atom in nine of ten, but about one magnetic run in fifty ended in another state."}, "notes": ["A learned potential took the relaxation's first steps, and DFT finished it. No distortion of lower symmetry was looked for, except any that an order of spins or orbitals brings, so the crystal may be unstable against one.", "The hull is built from a list of measured and predicted phases of these elements, in the same method. Most of those were relaxed by a learned potential and then loosely by DFT, which in a few left the potential's cell as it was.", "In our tests the cohesive energies of 22 transition metals missed by 0.4 eV per atom on average, and a compound carries its elements' errors in proportion.", "The states at the Fermi level are averaged over about 0.1 eV.", "Our list of phases has no other structure of this formula, so none was compared.", "r²SCAN puts the magnetic metals Cr, Fe and Co too low in energy beside many of their compounds, so one that has been made can seem unstable, most of all where that element is among its competing phases. In our tests, the formation energies of CoSb, Co₂P, Zr₂Co, HfCo₂, FeGe, FeSi and Cr₃Si lay about 0.1 to 0.2 eV per atom above measured ones, but those of Pt's alloys with Cr or Fe (CrPt₃, FePt, FePt₃ and Fe₃Pt) lay about as far below.", "r²SCAN can give a metal moments that are too large, or that the real one lacks, and can choose the wrong order."], "values": {"formation_energy_eV_per_atom": -0.811, "energy_above_hull_meV_per_atom": 0, "cohesive_energy_eV_per_atom": 4.98, "band_gap_eV": 0.0, "states_at_fermi_level_per_eV_per_atom": 0.43, "unenhanced_sommerfeld_coefficient_mJ_per_K2_per_mol_of_atoms": 1.0, "density_g_per_cm3": 7.0, "volume_Å3_per_atom": 14.73, "magnetic_order": "ferromagnetic", "kind_of_order_is_decided_in_this_method": true, "net_moment_μB_per_formula_unit": 1.4, "dimensions_of_bonding": 3, "is_polar": true, "nearest_neighbours_Å": {"Co–P": 2.21, "Co–Ge": 2.33, "Y–Co": 3.02}, "neighbours": {"Y": "8 Co (4 at 3.02 and 4 at 3.17 Å), 4 Ge at 3.04 Å and 4 P at 3.05 Å [1 more P at 3.51 Å]", "Co": "2 P at 2.21 Å, 2 Ge at 2.33 Å, 4 Co at 2.77 Å and 4 Y (2 at 3.02 and 2 at 3.17 Å)", "Ge": "4 Co at 2.33 Å, 1 P at 2.52 Å and 4 Y at 3.04 Å [1 more Y at 3.54 Å]", "P": "4 Co at 2.21 Å, 1 Ge at 2.52 Å and 4 Y at 3.05 Å"}, "shortest_distances_of_other_pairs_Å": {"Y–Y": 3.92, "Ge–Ge": 3.92}, "lowest_mixture_of_other_formulas": [{"formula": "YCo2Ge2", "space_group": "I4/mmm", "share_of_atoms": 0.4, "formation_energy_eV_per_atom": -0.557, "structure_is_from": "the Materials Project"}, {"formula": "YCo5P3", "space_group": "Pnma", "share_of_atoms": 0.36, "formation_energy_eV_per_atom": -0.772, "structure_is_from": "the Materials Project"}, {"formula": "YP", "space_group": "Fm-3m", "share_of_atoms": 0.16, "formation_energy_eV_per_atom": -1.872, "structure_is_from": "the Materials Project"}, {"formula": "CoGe", "space_group": "Pnma", "share_of_atoms": 0.08, "formation_energy_eV_per_atom": -0.104, "structure_is_by_analogy": true}], "energy_above_that_mixture_meV_per_atom": -2}, "structure": {"cell": {"a": 3.923, "c": 9.569}, "sites": [["Y", "2a", 0, 0, 0], ["Co", "4b", 0, 0.5, 0.2396], ["Ge", "2a", 0, 0, 0.3702], ["P", "2a", 0, 0, 0.6334]], "relaxed_in": "r²SCAN", "before_relaxation": {"source": "a calculated one from the Open Quantum Materials Database", "space_group": "I4mm", "cell": {"a": 3.913, "c": 9.749}, "sites": [["Y", "2a", 0, 0, 0], ["Co", "4b", 0, 0.5, 0.2382], ["Ge", "2a", 0, 0, 0.3708], ["P", "2a", 0, 0, 0.6299]]}}, "notes_on_the_results": {"notes": ["Through its 4 P, Y shares edges with 4 Y, and corners with 4 Y (Y–P–Y 131°). That count leaves out Co and Ge.", "The formation energy is relative to hcp Y (ferromagnetic in r²SCAN, unlike the real metal; the moments lower that metal by about 40 meV per Y atom), ferromagnetic fcc Co (lower in r²SCAN than its usual form), diamond Ge and black P (measured enthalpies usually start from red P or else from white P, which lies higher).", "The relaxed crystal is itself among the listed phases, one from OQMD."]}, "run_times": {"relaxation_and_ground_state": ["The learned potential PET-OMat, first guess at the structure, which DFT may not use (5 atoms): 13 s on 4 vCPUs (AMD EPYC).", "r²SCAN single point, 8 runs: from 8 s (5 atoms, 147 k-points, spin-polarised) to 48 s (10 atoms, 288 k-points, spin-polarised, light settings) on 4 vCPUs (AMD EPYC), summing to 3.5 min.", "r²SCAN single point, 2 runs (spin-polarised): 29 s (10 atoms, 600 k-points) and 30 s (20 atoms, 144 k-points, light settings) on 16 vCPUs (AMD EPYC).", "r²SCAN relaxation (5 atoms, 512 k-points, spin-polarised, 6 steps): 27 s on 4 vCPUs (AMD EPYC).", "r²SCAN relaxation (10 atoms, 256 k-points, spin-polarised, 6 steps): 29 s on 16 vCPUs (AMD EPYC).", "r²SCAN single point, 2 runs (spin-polarised, light settings): 47 s (5 atoms, 576 k-points) and 91 s (10 atoms, 288 k-points) on 4 vCPUs (AMD EPYC).", "r²SCAN single point, 2 runs (20 atoms, 144 k-points, spin-polarised, light settings): 35 to 39 s each on 16 vCPUs (AMD EPYC).", "r²SCAN single point with band energies (5 atoms, 1,200 k-points, bands at 284 k-points, spin-polarised): 15 s on 16 vCPUs (AMD EPYC).", "Together these used 73 vCPU-minutes."]}}